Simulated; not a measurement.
{"material": "amorphous SiO₂/largely crystalline HfO₂ with an oxide layer of 50% Ca and 50% Nb, at 3.6×10¹⁴ cations/cm²", "family": "thinner and thicker dipole layers between amorphous silica and largely crystalline hafnia", "design": {"dopant": "Ca", "codopant": "Nb", "share": 50, "cations": 4}, "added_cations_1e14_per_cm2": {"Ca": 1.81, "Nb": 1.81}, "method": "Learned potentials made this structure. NEP89 quenched the two films, and PET-MAD relaxed them, and then, with every mass set to 25 u, melted the middle of the stack at 5000 K, held it at 3200 K for 4.5 ps, cooled it to 1400 K in 9 ps and then to 100 K, and relaxed it. r²SCAN at 500 eV (PAW, Γ point, dipole correction) then relaxed it for up to 12 steps, towards 0.12 eV/Å. Atoms tagged 0 stayed where the potentials put them, and those tagged 2 moved as one body. The undoped stacks' and crystalline oxides' values were calculated beforehand in the DFT code, with the same PAW files. A threshold shift is the vacuum step of a blank, which is the same stack with a layer of HfO₂, less this stack's. The blank's layer has as many cations as this one. What HSE06 adds to the blank is taken from a blank with eight. No cell was tested for whether bonds still join the silica to the hafnia.", "check_against_measurements": "At this dose the method failed its check. With La, Al and Y, mean shifts from the blank were 0.165 V off, where predicting no shift gives 0.166, though the three came out in the measured order. From the stack with no layer, which wasn't the check's zero, they were 0.05 V off. The measured values were interpolated or scaled from other doses, and the other elements and quantities are unchecked at this one. No measured shift was compared for Ca. No measured shift was compared for Nb.", "limits": "There is no silicon channel, gate metal or fixed charge, and the layer was put at the interface by hand. The potentials have no explicit long-range electrostatics. PET-MAD's energies favour large dipoles more than r²SCAN's do, so it probably exaggerates differences between layers. The slab's free faces can set its gap. The melt's height is fixed by an assumed volume for each oxide, which the added thickness mostly repeats.", "note": "This is one small glass. Its step scatters from glass to glass by 0.6 to 1.2 V, depending on the layer, so only the mean of many is a prediction. A state's shares are as the DFT code divides it among the atoms, and another division would give other shares.", "zero_of_the_shifts": "The blank only adds HfO₂ to HfO₂, which should shift nothing, yet its vacuum step lies 0.21 ± 0.05 V from that of the stack with no layer, for an unknown cause. So the zero of these shifts is unsure by about that much, and those from the blank were mostly more negative than the measured ones.", "threshold_shift_of_all_cells_V": {"mean": -0.224, "standard_error": 0.067, "cells": 128, "mean_from_the_stack_with_no_layer": -0.011}, "r2SCAN": {"vacuum_step_hafnia_less_silica_eV": -0.9, "slab_gap_eV": 3.056, "highest_filled_state_shares": {"Si": 0.0, "O": 0.94, "Hf": 0.06, "Nb": 0.0, "Ca": 0.0}, "lowest_empty_state_shares": {"Si": 0.0, "O": 0.33, "Hf": 0.05, "Nb": 0.62, "Ca": 0.0}, "threshold_shift_V": -0.332, "largest_force_left_eV_per_angstrom": 0.073, "dopants": {"Ca": {"effective_coordination_number": 4.71, "oxygen_bond_angstrom": 2.338, "share_of_its_oxygens_on_Si": 0.4, "share_of_its_oxygens_on_Hf": 0.6}, "Nb": {"effective_coordination_number": 4.61, "oxygen_bond_angstrom": 1.93, "share_of_its_oxygens_on_Si": 0.11, "share_of_its_oxygens_on_Hf": 0.67}}, "Si_O_Si_bridges": 44, "oxygens_on_one_Si": 8, "O_O_bonds": 0}, "structure_from_the_learned_potentials": {"cell_angstrom": [10.5, 10.5, 28.0], "elements": "Si Si O O Si O Si O Si Si O O O O O O Si O O Si O O Si O O O O O Si O O O O Si O O Si Si O O Si O Si Si O O Si Si O O O O O O Si O O O O O O O Si O O Si O Si Si O O Si O O O Hf Hf O Hf Hf O Hf Hf O O O O O O Hf O O O O O O O O O Hf Hf O O O Hf Hf O O O Hf O O O O Hf O Hf O O Hf Hf O Hf Hf Hf Hf O O O O O Hf O Hf O O O O O Hf O O O Hf O O O Nb O O Ca Ca O O Nb", "tags": "10101111000111100010000110110000000110011110001110101001110001100001000111221222111212212211122122212112111212222121112212112121112222112121112211111111111", "positions_angstrom": [[0.246, 1.745, 11.782], [3.743, 7.962, 6.226], [10.136, 7.43, 13.243], [6.683, 7.696, 8.121], [9.213, 7.471, 11.877], [1.221, 7.846, 9.533], [6.069, 9.876, 11.64], [2.694, 5.607, 9.248], [7.82, 4.75, 7.279], [2.595, 2.684, 7.555], [5.491, 1.182, 6.392], [1.384, 2.519, 15.41], [5.132, 5.983, 12.722], [4.709, 1.133, 14.179], [6.544, 9.623, 10.072], [7.615, 5.301, 8.797], [2.109, 6.927, 8.535], [10.08, 1.79, 8.392], [6.103, 6.754, 10.489], [6.416, 6.373, 9.005], [4.412, 10.348, 8.354], [3.906, 3.559, 7.875], [4.159, 0.345, 6.818], [9.265, 1.298, 12.12], [7.247, 10.276, 12.652], [9.396, 4.462, 7.116], [4.681, 3.518, 13.204], [4.942, 0.48, 11.083], [6.806, 7.455, 6.509], [1.114, 6.364, 7.403], [6.284, 1.548, 8.889], [2.072, 2.208, 8.992], [2.573, 7.153, 5.374], [4.028, 4.717, 8.996], [5.128, 5.672, 8.343], [0.181, 3.004, 10.709], [10.09, 7.914, 9.661], [6.64, 1.864, 7.323], [7.368, 5.939, 6.254], [1.32, 2.011, 12.934], [4.972, 0.066, 15.402], [9.998, 3.887, 14.024], [8.033, 1.133, 13.111], [9.496, 8.738, 6.581], [3.752, 9.564, 5.926], [1.523, 3.654, 6.882], [5.677, 2.473, 13.909], [0.634, 1.916, 9.57], [4.43, 4.341, 10.579], [0.493, 5.216, 5.186], [7.706, 7.154, 12.453], [6.892, 3.44, 7.046], [6.89, 2.257, 12.854], [9.544, 8.254, 8.142], [1.056, 6.641, 5.811], [9.598, 6.557, 10.536], [9.531, 8.832, 10.951], [0.767, 0.674, 10.629], [3.296, 7.754, 7.79], [2.926, 1.389, 6.665], [8.011, 1.134, 6.926], [6.269, 9.616, 15.342], [4.18, 4.675, 12.181], [10.473, 7.84, 5.629], [5.292, 7.533, 5.893], [9.605, 1.288, 6.898], [10.063, 10.273, 6.516], [5.49, 0.275, 9.51], [0.107, 3.94, 6.178], [7.954, 8.522, 6.039], [10.096, 2.412, 5.789], [6.135, 7.067, 12.034], [3.041, 2.302, 18.967], [7.661, 0.705, 17.356], [1.801, 4.058, 20.997], [8.52, 0.557, 22.379], [1.409, 3.918, 13.939], [4.519, 7.563, 20.804], [3.274, 0.559, 22.388], [5.935, 2.308, 21.278], [0.452, 5.79, 19.141], [1.61, 5.698, 17.386], [1.545, 2.403, 17.553], [9.771, 4.061, 20.793], [0.314, 2.299, 19.196], [9.77, 0.56, 20.797], [4.57, 2.312, 22.755], [5.676, 9.434, 19.1], [4.52, 0.563, 20.801], [0.687, 5.809, 21.279], [2.428, 7.789, 13.77], [2.308, 0.471, 17.294], [8.212, 2.461, 19.041], [9.768, 7.56, 20.794], [1.8, 7.561, 20.998], [0.518, 9.262, 18.911], [9.818, 2.312, 22.753], [7.378, 9.31, 22.802], [7.377, 5.805, 22.808], [6.736, 9.401, 17.372], [5.934, 9.309, 21.281], [3.091, 5.923, 18.778], [0.228, 4.075, 17.197], [2.127, 2.309, 22.814], [9.56, 7.406, 18.687], [9.24, 0.779, 18.647], [0.221, 7.366, 17.008], [2.128, 9.31, 22.813], [8.461, 9.057, 18.339], [3.272, 7.559, 22.39], [7.049, 0.559, 20.987], [4.52, 4.066, 20.803], [1.8, 0.559, 21.0], [3.189, 9.148, 18.707], [0.687, 2.309, 21.282], [2.762, 4.035, 17.181], [9.58, 2.666, 15.57], [5.563, 5.832, 19.276], [9.819, 9.305, 22.753], [8.523, 7.556, 22.38], [6.646, 2.562, 17.327], [7.376, 2.307, 22.802], [4.074, 0.605, 18.749], [4.474, 7.409, 18.67], [0.686, 9.308, 21.282], [9.324, 4.131, 18.677], [7.05, 4.059, 20.988], [1.373, 5.676, 15.178], [8.34, 3.583, 16.81], [5.486, 4.144, 17.297], [7.046, 7.557, 20.995], [3.272, 4.059, 22.389], [9.818, 5.806, 22.75], [8.523, 4.056, 22.378], [8.39, 5.876, 18.576], [5.106, 0.715, 16.941], [4.569, 5.81, 22.765], [6.324, 2.692, 15.327], [2.126, 5.81, 22.809], [4.229, 4.146, 18.713], [5.541, 2.192, 19.112], [5.603, 7.7, 17.056], [4.571, 9.312, 22.759], [5.932, 5.807, 21.286], [2.712, 7.491, 16.785], [5.447, 8.518, 12.332], [0.933, 9.282, 15.521], [1.716, 9.103, 17.404], [2.634, 4.842, 12.59], [10.25, 1.287, 16.992], [2.089, 0.498, 14.489], [4.464, 7.639, 15.03], [3.656, 9.667, 15.339], [8.671, 1.206, 14.583], [0.955, 7.516, 14.654]]}, "structure_after_r2SCAN": {"cell_angstrom": [10.5, 10.5, 28.0], "elements": "Si Si O O Si O Si O Si Si O O O O O O Si O O Si O O Si O O O O O Si O O O O Si O O Si Si O O Si O Si Si O O Si Si O O O O O O Si O O O O O O O Si O O Si O Si Si O O Si O O O Hf Hf O Hf Hf O Hf Hf O O O O O O Hf O O O O O O O O O Hf Hf O O O Hf Hf O O O Hf O O O O Hf O Hf O O Hf Hf O Hf Hf Hf Hf O O O O O Hf O Hf O O O O O Hf O O O Hf O O O Nb O O Ca Ca O O Nb", "tags": "10101111000111100010000110110000000110011110001110101001110001100001000111221222111212212211122122212112111212222121112212112121112222112121112211111111111", "positions_angstrom": [[0.062, 1.921, 11.737], [3.743, 7.962, 6.226], [10.046, 7.49, 13.188], [6.683, 7.696, 8.121], [9.137, 7.5, 11.832], [1.214, 7.843, 9.534], [6.017, 9.908, 11.631], [2.689, 5.603, 9.229], [7.82, 4.75, 7.279], [2.595, 2.684, 7.555], [5.491, 1.182, 6.392], [1.099, 2.747, 15.374], [5.017, 6.038, 12.685], [4.477, 1.228, 14.082], [6.523, 9.632, 10.076], [7.615, 5.301, 8.797], [2.109, 6.927, 8.535], [10.08, 1.79, 8.392], [6.046, 6.775, 10.469], [6.416, 6.373, 9.005], [4.412, 10.348, 8.354], [3.906, 3.559, 7.875], [4.159, 0.345, 6.818], [9.036, 1.565, 11.978], [7.176, 10.363, 12.639], [9.396, 4.462, 7.116], [4.449, 3.613, 13.207], [4.898, 0.5, 11.055], [6.806, 7.455, 6.509], [1.114, 6.364, 7.403], [6.284, 1.548, 8.889], [2.072, 2.208, 8.992], [2.573, 7.153, 5.374], [4.028, 4.717, 8.996], [5.128, 5.672, 8.343], [0.138, 3.133, 10.614], [10.082, 7.919, 9.656], [6.64, 1.864, 7.323], [7.368, 5.939, 6.254], [1.083, 2.187, 12.93], [4.706, 0.192, 15.326], [9.774, 4.114, 13.949], [7.862, 1.293, 13.025], [9.496, 8.738, 6.581], [3.752, 9.564, 5.926], [1.523, 3.654, 6.882], [5.456, 2.547, 13.843], [0.623, 1.974, 9.567], [4.37, 4.351, 10.585], [0.493, 5.216, 5.186], [7.632, 7.184, 12.41], [6.892, 3.44, 7.046], [6.649, 2.34, 12.767], [9.544, 8.254, 8.142], [1.056, 6.641, 5.811], [9.564, 6.568, 10.518], [9.475, 8.855, 10.904], [0.654, 0.784, 10.684], [3.296, 7.754, 7.79], [2.926, 1.389, 6.665], [8.011, 1.134, 6.926], [6.0, 9.736, 15.285], [4.023, 4.762, 12.153], [10.473, 7.84, 5.629], [5.292, 7.533, 5.893], [9.605, 1.288, 6.898], [10.063, 10.273, 6.516], [5.479, 0.283, 9.507], [0.107, 3.94, 6.178], [7.954, 8.522, 6.039], [10.096, 2.412, 5.789], [6.057, 7.093, 12.012], [2.684, 2.452, 18.921], [7.338, 0.857, 17.289], [1.396, 4.241, 20.93], [8.116, 0.74, 22.312], [1.184, 4.104, 13.881], [4.114, 7.746, 20.736], [2.869, 0.742, 22.321], [5.53, 2.492, 21.211], [0.072, 5.957, 19.076], [1.269, 5.869, 17.337], [1.212, 2.573, 17.511], [9.366, 4.244, 20.725], [-0.053, 2.49, 19.128], [9.365, 0.743, 20.729], [4.165, 2.496, 22.688], [5.298, 9.623, 19.038], [4.115, 0.746, 20.733], [0.282, 5.992, 21.211], [2.298, 7.881, 13.714], [1.988, 0.647, 17.172], [7.855, 2.645, 18.953], [9.364, 7.743, 20.726], [1.395, 7.744, 20.931], [0.146, 9.495, 18.837], [9.413, 2.495, 22.686], [6.973, 9.493, 22.735], [6.972, 5.988, 22.74], [6.395, 9.563, 17.34], [5.53, 9.492, 21.213], [2.725, 6.112, 18.72], [-0.111, 4.257, 17.121], [1.722, 2.492, 22.747], [9.21, 7.579, 18.627], [8.904, 0.957, 18.568], [-0.075, 7.582, 16.977], [1.723, 9.493, 22.746], [8.097, 9.22, 18.317], [2.867, 7.742, 22.323], [6.644, 0.742, 20.92], [4.115, 4.25, 20.736], [1.395, 0.742, 20.933], [2.811, 9.329, 18.653], [0.282, 2.492, 21.215], [2.421, 4.207, 17.162], [9.308, 2.914, 15.51], [5.187, 6.002, 19.193], [9.414, 9.488, 22.686], [8.118, 7.739, 22.312], [6.335, 2.717, 17.271], [6.971, 2.49, 22.734], [3.729, 0.777, 18.671], [4.103, 7.583, 18.61], [0.281, 9.492, 21.214], [8.969, 4.323, 18.598], [6.645, 4.242, 20.921], [1.172, 5.814, 15.151], [8.012, 3.776, 16.736], [5.14, 4.27, 17.198], [6.641, 7.74, 20.928], [2.867, 4.242, 22.322], [9.414, 5.99, 22.683], [8.118, 4.24, 22.31], [8.037, 6.071, 18.464], [4.794, 0.853, 16.861], [4.164, 5.993, 22.697], [6.115, 2.754, 15.255], [1.722, 5.993, 22.742], [3.896, 4.31, 18.638], [5.182, 2.363, 19.038], [5.266, 7.869, 17.02], [4.166, 9.495, 22.692], [5.528, 5.99, 21.219], [2.376, 7.678, 16.702], [5.392, 8.555, 12.318], [0.691, 9.436, 15.416], [1.365, 9.271, 17.345], [2.474, 4.983, 12.521], [9.924, 1.486, 16.92], [1.819, 0.704, 14.528], [4.297, 7.802, 14.955], [3.394, 9.799, 15.258], [8.525, 1.406, 14.475], [0.828, 7.663, 14.609]]}, "run_times": ["melt and quench of 2 cells with the learned potential PET-MAD, 64 runs (155 atoms): 2,238 to 5,243 s each on 4 vCPUs (AMD EPYC, Intel Xeon).", "r²SCAN relaxation, 128 runs (155 atoms): 98 to 640 s each on 16 vCPUs (AMD EPYC, Intel Xeon).", "HSE06 single point, 4 runs (155 atoms): 400 to 647 s each on 16 vCPUs (AMD EPYC)."]}